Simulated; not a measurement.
{"material": "Rh(001) on MoN-ended MoN(11−20) (δ-MoN structure)", "family": "metal films on conducting carbides and nitrides", "design": {"metal": "Rh(001)", "substrate": "MoN(11-20):MoN"}, "interface": "Rh(001) on MoN-ended MoN(11−20) (δ-MoN structure)", "metal_structure": "fcc", "model": "A clean film on a clean face, at 0 K. It is strained to a common cell with at least six of its atoms to a layer, and never to a smaller one or a multiple of that, even where the two lattices match, so it usually meets the face at many different sites. The work of adhesion is the work to part them, or twice the metal's surface energy if that is less. The contact angle follows from it by the Young–Dupré equation.", "method": "r²SCAN+rVV10 with PAW at 450 eV, in the DFT code. The learned potential PET-MAD searched for the face's reconstruction and the film's placing, and DFT relaxed the lowest that it found, with the ceramic's lower half held and the film's outer layers rigid. There is no dipole correction. Each material's crystal and surface energy, and an insulator's band edges, were calculated once beforehand, and aren't among this design's timed runs.", "check_against_measurements": {"summary": "The work of adhesion was compared with published wetting, mostly read at second hand (Samsonov 1980, Xiao 1996, Nicholas 1998, Frage 2002, and others). Nearly all is of liquid drops, whose works were divided by 0.78, the median ratio of the liquids' measured tensions to the calculated surface energies. Only six pairs on these crystals were scored, too few for a verdict. Changes between Ag, Cu, Co and Ni on TiN were 0.89 J/m² off, against 1.68 for predicting none. The one change of substrate was 2.7 J/m² off, against a single doubtful angle for Co on ZrN, so the least change is supported only for a change of metal. On TiN and TiC, Ag, Cu, Co and Sn came out 0.5 to 1.2 J/m² too high. Pairs that reacted in the laboratory or were disputed were left out, though some are allowed here, such as Co on TiC. The angle was not scored, and the height is unchecked. Those six are all on the rock salt structure. Two that were found later, Cu on Mo₂C and Ag on Ti₂SnC, were missed by 0.1 and 0.2 J/m². The second was calculated to wet fully, so its value is just twice silver's surface energy. The other structures are unchecked, as are films of Sb, Bi and compounds.", "properties": {"work of adhesion": {"bar": "missed, with an error in a change of 1.30 J/m² where at most 0.45 was allowed, on 4 independent changes where 8 were needed", "least_change_taken_as_resolved": "1.5 J/m²"}}}, "warnings": ["This face's ending names its highest atoms, or an ionic crystal's highest cation, which needn't make up its whole outer plane."], "work_of_adhesion_J_per_m2": 4.34, "work_to_part_J_per_m2": 4.34, "work_to_part_before_sides_relax_J_per_m2": 5.23, "work_to_part_by_PET_MAD_J_per_m2": 3.33, "given_back_as_sides_relax_J_per_m2": {"film": 0.47, "ceramic": 0.42}, "contact_angle_degrees": 66, "metal_surface_energy_J_per_m2": 3.08, "ceramic_surface_energy_mean_of_both_faces_J_per_m2": 2.89, "first_layer_above_highest_ceramic_atom_angstrom": 1.91, "first_layer_to_nearest_ceramic_atom": {"Rh–Mo": {"least_angstrom": 2.32, "mean_angstrom": 2.62, "film_atoms": 15, "film_atoms_near_the_least": 10, "near_means_within_angstrom": 0.35}, "Rh–N": {"least_angstrom": 2.0, "mean_angstrom": 2.43, "film_atoms": 15, "film_atoms_near_the_least": 8, "near_means_within_angstrom": 0.35}}, "in_the_top_angstrom_of_a_cell_of_the_bare_face": "4 N and 4 Mo", "area_angstrom2": 111.6, "film_principal_strains": [0.0355, 0.0015], "angle_as_laid_between_film_shortest_in_plane_bond_and_face_shortest_repeat_degrees": 14.1, "k_mesh": [3, 3, 1], "crystals": ["MoN is indexed in P63mc, with a = 5.723 Å, c = 5.630 Å, as DFT relaxed it. It started from the Crystallography Open Database's entry 1532798, which PET-MAD relaxed first."], "structure_relaxed_by_PET_MAD": {"cell_angstrom": [[0.0, -11.26, 0.0], [9.913, -5.63, 0.0], [0.0, 0.0, 26.901]], "elements": ["Mo", "Mo", "Mo", "Mo", "N", "N", "N", "N", "N", "N", "N", "N", "Mo", "Mo", "Mo", "Mo", "Mo", "Mo", "N", "N", "N", "N", "N", "N", "Mo", "Mo", "Mo", "Mo", "N", "N", "Mo", "Mo", "Mo", "Mo", "Mo", "Mo", "N", "N", "N", "N", "N", "N", "N", "N", "Mo", "Mo", "Mo", "Mo", "N", "N", "N", "N", "N", "N", "Mo", "Mo", "Mo", "Mo", "Mo", "Mo", "Mo", "Mo", "N", "N", "Mo", "Mo", "Mo", "Mo", "N", "N", "N", "N", "N", "N", "N", "N", "Mo", "Mo", "Mo", "Mo", "N", "N", "N", "N", "Mo", "Mo", "N", "N", "Mo", "Mo", "Mo", "Mo", "Mo", "Mo", "N", "N", "Rh", "Rh", "Rh", "Rh", "Rh", "Rh", "Rh", "Rh", "Rh", "Rh", "Rh", "Rh", "Rh", "Rh", "Rh", "Rh", "Rh", "Rh", "Rh", "Rh", "Rh", "Rh", "Rh", "Rh", "Rh", "Rh", "Rh", "Rh", "Rh", "Rh", "Rh", "Rh", "Rh", "Rh", "Rh", "Rh", "Rh", "Rh", "Rh", "Rh", "Rh", "Rh", "Rh", "Rh", "Rh", "Rh", "Rh", "Rh", "Rh", "Rh", "Rh", "Rh", "Rh", "Rh", "Rh", "Rh", "Rh", "Rh", "Rh", "Rh"], "positions_angstrom": [[2.439, -8.408, 6.731], [2.439, -2.779, 6.731], [7.474, -5.592, 6.731], [7.474, -11.222, 6.731], [5.965, -9.908, 6.703], [5.965, -4.278, 6.703], [3.948, -7.094, 6.704], [3.948, -12.724, 6.704], [7.589, -6.967, 5.5], [7.589, -12.597, 5.5], [2.324, -9.783, 5.5], [2.324, -4.153, 5.5], [2.497, -5.601, 6.699], [2.497, -11.231, 6.699], [7.417, -8.415, 6.699], [7.417, -14.045, 6.699], [5.124, -8.526, 7.994], [5.124, -14.155, 7.994], [3.274, -9.75, 8.051], [3.274, -4.12, 8.051], [6.64, -6.935, 8.051], [6.64, -12.564, 8.051], [0.992, -7.015, 6.776], [0.992, -1.385, 6.776], [0.04, -5.629, 8.04], [0.04, -11.259, 8.04], [9.874, -8.443, 8.04], [9.874, -14.073, 8.04], [8.922, -9.83, 6.777], [8.922, -15.46, 6.777], [4.79, -5.71, 7.994], [4.79, -11.34, 7.994], [7.367, -8.454, 9.38], [7.367, -14.084, 9.38], [2.546, -5.639, 9.38], [2.546, -11.269, 9.38], [0.826, -9.899, 9.497], [0.826, -4.269, 9.497], [9.088, -7.084, 9.497], [9.088, -12.714, 9.497], [4.131, -7.084, 9.498], [4.131, -12.714, 9.498], [5.782, -9.899, 9.498], [5.782, -4.269, 9.498], [7.503, -5.639, 9.615], [7.503, -11.269, 9.615], [2.41, -8.454, 9.615], [2.41, -2.824, 9.615], [8.254, -9.732, 10.91], [8.25, -15.342, 10.896], [1.652, -6.918, 10.877], [1.664, -1.284, 10.906], [6.636, -7.14, 10.91], [6.625, -12.765, 10.917], [0.11, -8.434, 10.869], [0.122, -2.804, 10.874], [5.033, -11.286, 10.909], [5.033, -5.654, 10.899], [4.906, -8.476, 10.889], [4.894, -14.094, 10.889], [9.797, -5.614, 10.862], [9.793, -11.259, 10.894], [3.297, -9.947, 10.888], [3.312, -4.312, 10.879], [2.444, -8.43, 12.249], [2.467, -2.818, 12.274], [7.481, -5.599, 12.252], [7.466, -11.259, 12.284], [5.813, -9.875, 12.38], [5.797, -4.2, 12.323], [4.141, -7.055, 12.363], [4.089, -12.663, 12.322], [9.115, -7.067, 12.371], [9.081, -12.741, 12.382], [0.815, -9.883, 12.34], [0.844, -4.28, 12.35], [2.534, -5.638, 12.472], [2.464, -11.252, 12.562], [7.452, -8.441, 12.585], [7.356, -14.045, 12.636], [3.361, -9.668, 13.615], [3.387, -4.166, 13.66], [1.658, -7.134, 13.701], [1.71, -1.542, 13.755], [5.163, -8.349, 13.745], [4.943, -14.013, 13.788], [6.622, -6.856, 13.694], [6.45, -12.484, 13.689], [10.046, -11.332, 13.759], [10.054, -16.979, 13.74], [-0.03, -2.902, 13.715], [-0.018, -8.497, 13.751], [4.921, -5.594, 13.735], [4.77, -11.179, 13.754], [8.366, -9.954, 13.712], [8.286, -15.528, 13.678], [7.066, -17.632, 15.636], [6.922, -15.068, 15.194], [5.929, -12.387, 15.688], [5.118, -9.608, 15.889], [4.423, -18.193, 15.868], [10.354, -19.24, 16.001], [9.765, -16.625, 16.037], [9.151, -13.993, 16.02], [8.474, -11.477, 15.879], [7.711, -20.238, 15.383], [3.717, -15.498, 15.67], [12.926, -18.495, 15.474], [12.395, -15.812, 15.349], [11.742, -13.161, 15.683], [11.032, -21.793, 15.844], [6.151, -19.12, 17.644], [5.446, -16.458, 17.593], [4.79, -13.867, 17.58], [4.126, -11.287, 17.6], [3.432, -8.618, 17.64], [9.365, -20.958, 17.675], [8.674, -18.352, 17.679], [7.972, -15.733, 17.643], [7.405, -13.09, 17.711], [6.767, -10.476, 17.666], [12.715, -22.823, 17.673], [12.125, -20.171, 17.677], [11.49, -17.549, 17.668], [10.848, -14.937, 17.665], [10.115, -12.304, 17.708], [7.104, -17.406, 19.507], [6.443, -14.779, 19.507], [5.782, -12.152, 19.507], [5.121, -9.524, 19.507], [4.46, -18.157, 19.507], [10.408, -19.283, 19.507], [9.747, -16.656, 19.507], [9.086, -14.028, 19.507], [8.426, -11.401, 19.507], [7.765, -20.033, 19.507], [3.799, -15.53, 19.507], [13.052, -18.532, 19.507], [12.391, -15.905, 19.507], [11.73, -13.278, 19.507], [11.069, -21.91, 19.507], [6.112, -19.095, 21.401], [5.452, -16.468, 21.401], [4.791, -13.84, 21.401], [4.13, -11.213, 21.401], [3.469, -8.586, 21.401], [9.417, -20.972, 21.401], [8.756, -18.344, 21.401], [8.095, -15.717, 21.401], [7.434, -13.09, 21.401], [6.773, -10.463, 21.401], [12.721, -22.848, 21.401], [12.06, -20.221, 21.401], [11.4, -17.594, 21.401], [10.739, -14.966, 21.401], [10.078, -12.339, 21.401]]}, "structure_relaxed_by_DFT": {"cell_angstrom": [[0.0, -11.26, 0.0], [9.913, -5.63, 0.0], [0.0, 0.0, 26.901]], "elements": ["Mo", "Mo", "Mo", "Mo", "N", "N", "N", "N", "N", "N", "N", "N", "Mo", "Mo", "Mo", "Mo", "Mo", "Mo", "N", "N", "N", "N", "N", "N", "Mo", "Mo", "Mo", "Mo", "N", "N", "Mo", "Mo", "Mo", "Mo", "Mo", "Mo", "N", "N", "N", "N", "N", "N", "N", "N", "Mo", "Mo", "Mo", "Mo", "N", "N", "N", "N", "N", "N", "Mo", "Mo", "Mo", "Mo", "Mo", "Mo", "Mo", "Mo", "N", "N", "Mo", "Mo", "Mo", "Mo", "N", "N", "N", "N", "N", "N", "N", "N", "Mo", "Mo", "Mo", "Mo", "N", "N", "N", "N", "Mo", "Mo", "N", "N", "Mo", "Mo", "Mo", "Mo", "Mo", "Mo", "N", "N", "Rh", "Rh", "Rh", "Rh", "Rh", "Rh", "Rh", "Rh", "Rh", "Rh", "Rh", "Rh", "Rh", "Rh", "Rh", "Rh", "Rh", "Rh", "Rh", "Rh", "Rh", "Rh", "Rh", "Rh", "Rh", "Rh", "Rh", "Rh", "Rh", "Rh", "Rh", "Rh", "Rh", "Rh", "Rh", "Rh", "Rh", "Rh", "Rh", "Rh", "Rh", "Rh", "Rh", "Rh", "Rh", "Rh", "Rh", "Rh", "Rh", "Rh", "Rh", "Rh", "Rh", "Rh", "Rh", "Rh", "Rh", "Rh", "Rh", "Rh"], "positions_angstrom": [[2.439, -8.408, 6.731], [2.439, -2.779, 6.731], [7.474, -5.592, 6.731], [7.474, -11.222, 6.731], [5.965, -9.908, 6.703], [5.965, -4.278, 6.703], [3.948, -7.094, 6.704], [3.948, -12.724, 6.704], [7.589, -6.967, 5.5], [7.589, -12.597, 5.5], [2.324, -9.783, 5.5], [2.324, -4.153, 5.5], [2.497, -5.601, 6.699], [2.497, -11.231, 6.699], [7.417, -8.415, 6.699], [7.417, -14.045, 6.699], [5.124, -8.526, 7.994], [5.124, -14.155, 7.994], [3.274, -9.75, 8.051], [3.274, -4.12, 8.051], [6.64, -6.935, 8.051], [6.64, -12.564, 8.051], [0.992, -7.015, 6.776], [0.992, -1.385, 6.776], [0.04, -5.629, 8.04], [0.04, -11.259, 8.04], [9.874, -8.443, 8.04], [9.874, -14.073, 8.04], [8.922, -9.83, 6.777], [8.922, -15.46, 6.777], [4.79, -5.71, 7.994], [4.79, -11.34, 7.994], [7.367, -8.454, 9.38], [7.367, -14.084, 9.38], [2.546, -5.639, 9.38], [2.546, -11.269, 9.38], [0.826, -9.899, 9.497], [0.826, -4.269, 9.497], [9.088, -7.084, 9.497], [9.088, -12.714, 9.497], [4.131, -7.084, 9.498], [4.131, -12.714, 9.498], [5.782, -9.899, 9.498], [5.782, -4.269, 9.498], [7.503, -5.639, 9.615], [7.503, -11.269, 9.615], [2.41, -8.454, 9.615], [2.41, -2.824, 9.615], [8.258, -9.738, 10.906], [8.255, -15.348, 10.892], [1.639, -6.928, 10.868], [1.648, -1.292, 10.897], [6.624, -7.142, 10.929], [6.617, -12.749, 10.925], [0.089, -8.448, 10.854], [0.099, -2.819, 10.869], [5.033, -11.261, 10.921], [5.029, -5.629, 10.919], [4.903, -8.452, 10.91], [4.893, -14.069, 10.906], [9.808, -5.627, 10.861], [9.81, -11.271, 10.888], [3.3, -9.947, 10.91], [3.316, -4.313, 10.898], [2.451, -8.433, 12.222], [2.466, -2.814, 12.234], [7.468, -5.614, 12.225], [7.459, -11.261, 12.252], [5.817, -9.877, 12.356], [5.811, -4.205, 12.308], [4.127, -7.05, 12.358], [4.084, -12.656, 12.301], [9.107, -7.055, 12.364], [9.082, -12.712, 12.382], [0.807, -9.865, 12.341], [0.831, -4.248, 12.351], [2.509, -5.645, 12.439], [2.467, -11.244, 12.54], [7.447, -8.46, 12.569], [7.379, -14.06, 12.602], [3.347, -9.671, 13.621], [3.388, -4.167, 13.621], [1.624, -7.16, 13.669], [1.7, -1.557, 13.734], [5.156, -8.38, 13.691], [4.971, -14.032, 13.729], [6.612, -6.869, 13.693], [6.45, -12.489, 13.676], [10.1, -11.329, 13.706], [10.104, -16.984, 13.687], [-0.087, -2.9, 13.684], [-0.088, -8.5, 13.713], [4.923, -5.596, 13.687], [4.743, -11.192, 13.692], [8.354, -9.996, 13.753], [8.269, -15.566, 13.676], [7.052, -17.589, 15.591], [6.916, -15.031, 15.164], [5.899, -12.314, 15.65], [5.105, -9.584, 15.847], [4.439, -18.181, 15.818], [10.371, -19.225, 15.912], [9.749, -16.607, 15.949], [9.141, -13.959, 15.952], [8.461, -11.434, 15.766], [7.678, -20.167, 15.376], [3.731, -15.498, 15.622], [12.947, -18.5, 15.448], [12.414, -15.858, 15.342], [11.765, -13.194, 15.634], [11.045, -21.798, 15.804], [6.167, -19.11, 17.569], [5.457, -16.434, 17.536], [4.792, -13.847, 17.526], [4.108, -11.273, 17.54], [3.431, -8.593, 17.582], [9.371, -20.932, 17.604], [8.69, -18.333, 17.615], [7.98, -15.712, 17.581], [7.412, -13.063, 17.63], [6.778, -10.464, 17.598], [12.72, -22.816, 17.597], [12.125, -20.168, 17.606], [11.49, -17.532, 17.588], [10.848, -14.934, 17.601], [10.106, -12.288, 17.623], [7.106, -17.389, 19.433], [6.445, -14.762, 19.433], [5.784, -12.135, 19.433], [5.123, -9.507, 19.433], [4.462, -18.14, 19.433], [10.41, -19.266, 19.433], [9.75, -16.638, 19.433], [9.089, -14.011, 19.433], [8.428, -11.384, 19.433], [7.767, -20.016, 19.433], [3.802, -15.512, 19.433], [13.054, -18.515, 19.433], [12.393, -15.888, 19.433], [11.732, -13.261, 19.433], [11.071, -21.893, 19.433], [6.115, -19.078, 21.327], [5.454, -16.451, 21.327], [4.793, -13.824, 21.327], [4.132, -11.196, 21.327], [3.471, -8.569, 21.327], [9.419, -20.955, 21.327], [8.758, -18.327, 21.327], [8.097, -15.7, 21.327], [7.436, -13.073, 21.327], [6.776, -10.446, 21.327], [12.724, -22.831, 21.327], [12.063, -20.204, 21.327], [11.402, -17.577, 21.327], [10.741, -14.95, 21.327], [10.08, -12.322, 21.327]]}, "run_times": ["search of a film's placings with PET-MAD (156 atoms): 186 s on 16 vCPUs (AMD EPYC).", "r²SCAN+rVV10 relaxation of a slab, 6 runs (60 to 156 atoms): 43 to 4,997 s each on 16 vCPUs (Intel Xeon)."]}